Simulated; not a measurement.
{"title": "Selective deposition: a molecule's loss from a full layer of BuPO₃H₂ [butylphosphonic acid] on Cu₂O(100) with 5.6 bridging OH per nm² (a model of copper's native oxide), by H₂ [hydrogen]", "notation": "A star marks what is bound to the surface. Where an atom or a bond is called the face's, it may be the layer's.", "scope": "Only a few sorts of loss were searched, and “the by-product” is whatever leaves the layer. No other isomer of what leaves was searched.", "series": [{"series": "Selective deposition: a molecule's loss from a layer of BuPO₃H₂ [butylphosphonic acid] on each surface, by H₂ [hydrogen]", "what_changes": "the surface"}, {"series": "Selective deposition: a molecule's loss from a layer of each inhibitor on Cu₂O(100) with 5.6 bridging OH per nm² (a model of copper's native oxide), by H₂ [hydrogen]", "what_changes": "the inhibitor"}, {"series": "Selective deposition: a molecule's loss from a layer of BuPO₃H₂ [butylphosphonic acid] on Cu₂O(100) with 5.6 bridging OH per nm² (a model of copper's native oxide), by each co-reactant", "what_changes": "the co-reactant"}], "method": {"slab": "The slab was cut from the bulk crystal, with 4 planes of Cu, and an H on each outer O of both sides, so that every Cu is Cu(I) with two bonds. The whole slab was relaxed, and its lower half then held. Three anneals of 1.5 ps from 550 K in r²SCAN+rVV10 found no lower form. It carries a layer of PC₄H₁₀O₃ from BuPO₃H₂, held by O–Cu bonds, in place of some of the face's OH (BuPO₃H₂ + OH* → PC₄H₁₀O₃* + H₂O), with 8 in the cell, or 5.6 per nm². Learned potentials proposed that packing, and it's full by our own criterion. For each sort of loss up to three molecules were tried, from the half that the potential finds better held (or the nearest pairs, for a disulfide), and the easiest is given. A weaker one may go sooner, and the last ones later. For this record DFT relaxed all but the 56 held atoms of the slab's 248 (Cu₆₄P₈C₃₂H₈₈O₅₆), in a periodic cell of 11.96 by 11.96 Å at 90° (1.43 nm²) that is 32.5 Å high.", "dft": "Plane-wave PAW DFT in our DFT code, with a cutoff of 540 eV (around which the plane waves fade out), the Γ point alone, Gaussian smearing of 0.01 eV and a dipole correction. Each gas is one molecule in a box, at the same cutoff. Structures were converged on r²SCAN+rVV10's own forces, to 0.03 eV/Å unless a doubt says otherwise, by our optimiser, in which a learned potential only chooses the next point. Each energy is then a single point with a search for lower electronic states, magnetic ones included. The values in HSE06-D3(BJ), optB88-vdW and rev-vdW-DF2 are such single points on r²SCAN+rVV10's structures, and not those methods' own minima or saddles. VASP 6.6.1 repeated r²SCAN+rVV10's single points, with its own PAW datasets and a cutoff of 600 eV. ωB97M-V was run only where r²SCAN+rVV10 gives the slab a gap of over 1.2 eV in all the states concerned.", "search_for_poses": "The bound state is the lowest unreacted one that the searches for reactions met, so only places near the reacting sites were tried.", "search_for_reactions": "The sorts of reaction were chosen by rule, from the molecule's groups and the face's sites. Each was searched with the potential PET-MAD (PET-MAD-S 1.6, learned from r²SCAN without spin), with D3(BJ) added, from many docked starts at a few sites of each kind, by climbing from half-made bonds and by driving them. DFT followed the likeliest paths of the likeliest sorts, going by their tops and by how firmly their products are held. A product is its own path's, and a lower one may lie at another site. A saddle has a negative curvature in DFT, and was followed down on both sides. No barrier was searched for between the gas, the bound state and a path's own start. A lower path, or another reaction altogether, may exist.", "warnings": "The optimiser's points go through the program's interface for dynamics, which can warn of a trajectory's energy whenever the search jumps to an unrelated structure. A real change of electronic state at a given structure shows against its single point, and is then listed as a doubt.", "states": "All of these are r²SCAN+rVV10's, unless a key names another method. An atom's number is its place in the cell, and a bonded neighbour is any atom within about 1.3 times the sum of the covalent radii, which at a saddle can be a mere contact. Energies count from the surface before the step, with any arriving gas far away. An imaginary wavenumber is from DFT's curvature along a direction that the optimiser's model gave, so its size is a lower limit. A slab's gap and edges are those of the whole thin slab at its k-points, surface states and underside included, so they aren't the material's own. Where a molecule has no bound empty level, its LUMO is a state of its box. The dipole is the whole cell's, and is positive where its positive end is on top. Lists of vibrations hold the other atoms still, and so can give a smaller imaginary one. Positions are those of the molecule and the atoms that hold it, with the vacuum along +z."}, "known_errors": ["This method's transition states missed our check against measurements: r²SCAN+rVV10 put 18 of 19, mostly of small molecules on silicon and metals, lower against the gas than experiments do, and was off by 0.38 eV on average (76% of their mean size, or 3.7 decades in a rate at 250 °C), and rev-vdW-DF2 by 0.30 eV (59%). A second check judged r²SCAN+rVV10's mean errors by pass marks that we fixed beforehand. Its measurements are mostly of small molecules, and its desorptions mostly of weakly bound ones, near 200 K. The 55 free-energy barriers to desorption from metals were 22% off, mostly too high, which passes, but is no better than guessing one value for all (rev-vdW-DF2 was 30% off, mostly too low, and misses). Without Au and Ag r²SCAN+rVV10's error is 32%, which would miss. The 31 on bare oxides and graphite were 18% off, which passes (rev-vdW-DF2 was 29% off, and misses). The 20 prefactors of desorption were 1.5 decades off, mostly too high, which only just passes, but is no better than guessing one value for all. The 16 free-energy barriers to a first reaction on metals were 26% off, mostly too low, which misses (rev-vdW-DF2 was 26% off, mostly too low, and misses). The 14 free-energy barriers to a layer's decomposition on metals were 51% off, mostly too high, which misses, and is no better than guessing one value for all (rev-vdW-DF2 was 50% off, and misses). The worst was four times too high, in a perfect layer that left its fragments no free site, and 3 more layers gave no value. The 10 chances that a precursor reacts at a collision were 4.2 decades off, too high in 8, which misses, and is no better than guessing one value for all (rev-vdW-DF2 was 4.0 decades off, too high in 8, and misses). About half of those references are our estimates from the dose that saturates a face, whereas the calculation is for its best site. The 12 chances that H₂ or CH₄ reacts at a collision with a metal were 1.6 decades off, too high in 12, which passes (rev-vdW-DF2 was 1.0 decades off, too high in 10, and passes). The 43 full layers' densities were 27% off, which misses. On metals the outcome was right for 42 of 43 molecules that react on heating, and 18 of 27 that leave whole, which misses. Another 5 of its slowest cases hadn't ended. No rate was checked for a precursor of Mo, Ru or Hf, on a native oxide, or for any precursor on a layer.", "Outside the rates, energies are electronic ones, extrapolated to no smearing, with no zero-point, thermal or entropy terms and no spin–orbit coupling. They hold for this slab and coverage, and the slab's size wasn't varied for this case.", "The layer is one small, perfect patch, and its neighbours' rearranging adds noise to every energy. A molecule beside a gap, a step or an earlier loss may go much sooner. One that has made further bonds to the face or to its neighbours, which this layer leaves out, may go much later.", "These are calculated steps on ideal slabs, and no forecast of whether or where a film grows, even where the methods agree. A rule that we built on such steps called 22 of 50 published cases of selective deposition rightly (44%), where always saying “no selectivity” gets 25."], "doubts": ["A real native oxide is disordered, can have Cu(II) at its top, and has the metal beneath it. This slab has none of those, and no Cu that lacks a bond."], "reactions": [{"sort": "the group's replacement by the co-reactant", "equation": "C₄H₁₀O₃P* + H₂ → BuPO₃H₂ + H*", "reacting_bonds": {"where_the_path's_search_began": "at a Cu atom bonded to three O, for the third molecule that was tried", "bonds_to_form": ["H250–O146", "H249–Cu87"], "bonds_to_break": ["H249–H250"], "bonds_free_to_break_or_stay": ["O146–Cu87", "O146–Cu95", "O147–Cu86"]}, "outcome": "One saddle was found on the path. Another proposed path has a saddle 0.10 eV lower in r²SCAN+rVV10, but was passed over, as its product was poorer or its other stages higher or not found.", "doubts": ["Some of these results are doubtful; see the notes after them."], "values": [{"quantity": "energy of the highest saddle, from the reactants apart", "eV": {"r²SCAN+rVV10": 1.52, "HSE06-D3(BJ)": 1.63, "optB88-vdW": 1.57, "rev-vdW-DF2": 1.5, "r²SCAN+rVV10 in VASP": 1.52}, "agreement": "The slab's 4 methods with dispersion agree on the sign, and span 0.13 eV, or 9% of r²SCAN+rVV10's value."}, {"quantity": "largest rise to a saddle on the path itself", "definition": "The energy of the saddle less that of the adsorbed complex. The path itself starts 0.12 eV above the latter, and no barrier between those two was calculated.", "eV": {"r²SCAN+rVV10": 0.75, "HSE06-D3(BJ)": 0.8, "optB88-vdW": 0.69, "rev-vdW-DF2": 0.62, "r²SCAN+rVV10 in VASP": 0.75}, "agreement": "The slab's 4 methods with dispersion span 0.18 eV, or 24% of r²SCAN+rVV10's value."}, {"quantity": "reaction energy with all the products on the surface, from the reactants apart", "eV": {"r²SCAN+rVV10": 0.6, "HSE06-D3(BJ)": 0.44, "optB88-vdW": 0.57, "rev-vdW-DF2": 0.52, "r²SCAN+rVV10 in VASP": 0.59}, "agreement": "The slab's 4 methods with dispersion agree on the sign, and span 0.16 eV, or 27% of r²SCAN+rVV10's value."}, {"quantity": "reaction energy with the by-product in the gas, from the reactants apart", "eV": {"r²SCAN+rVV10": 1.66, "HSE06-D3(BJ)": 1.42, "optB88-vdW": 1.61, "rev-vdW-DF2": 1.21, "r²SCAN+rVV10 in VASP": 1.71}, "agreement": "The slab's 4 methods with dispersion agree on the sign, and span 0.45 eV, or 27% of r²SCAN+rVV10's value."}, {"quantity": "desorption energy of the by-product, which includes the surface's relaxation afterwards, with no barrier searched for", "eV": {"r²SCAN+rVV10": 1.06, "HSE06-D3(BJ)": 0.98, "optB88-vdW": 1.04, "rev-vdW-DF2": 0.69, "r²SCAN+rVV10 in VASP": 1.12}, "agreement": "The slab's 4 methods with dispersion agree on the sign, and span 0.37 eV, or 35% of r²SCAN+rVV10's value."}], "states": [{"state": "the path's start", "is": "a minimum", "energy_eV": 0.89, "lengths_Å": {"H250–O146": 2.11, "H249–Cu87": 2.2, "H249–H250": 0.75, "O146–Cu87": 1.93, "O146–Cu95": 1.91, "O147–Cu86": 2.42}}, {"state": "the saddle", "is": "a saddle", "energy_eV": 1.52, "lengths_Å": {"H250–O146": 1.27, "H249–Cu87": 1.56, "H249–H250": 1.0, "O146–Cu87": 2.95, "O146–Cu95": 2.16, "O147–Cu86": 2.41}, "angles_deg": {"H249–H250–O146": 156, "Cu87–O146–H250": 23, "Cu95–O146–H250": 72, "H250–H249–Cu87": 89, "O146–Cu87–H249": 48}, "imaginary_wavenumber_per_cm": 753, "bonded_neighbours_Å": {"Cu86": "O75 1.86, O218 1.91, Cu94 2.77", "Cu87": "H249 1.56, H250 1.85, O80 1.92, Cu63 2.52, Cu95 2.63, Cu71 2.65, Cu96 2.83", "Cu95": "O78 1.92, O146 2.16, Cu63 2.61, Cu71 2.62, Cu87 2.63, Cu58 2.83", "O146": "P145 1.54, Cu95 2.16", "O147": "P145 1.52", "H249": "H250 1.00, Cu87 1.56", "H250": "H249 1.00, Cu87 1.85"}, "bader_charges_e": {"Cu86": 0.66, "Cu87": 0.45, "Cu95": 0.53, "O146": -1.46, "O147": -1.53, "H249": -0.3, "H250": 0.38}, "gap_eV": {"r²SCAN+rVV10": 0.91, "HSE06-D3(BJ)": 2.0}, "dipole_e_Å": 0.25}, {"state": "the path's end", "is": "a minimum", "energy_eV": 0.6, "lengths_Å": {"H250–O146": 0.99, "H249–Cu87": 1.54, "H249–H250": 1.4, "O146–Cu87": 3.33, "O146–Cu95": 3.17, "O147–Cu86": 2.72}, "bonded_neighbours_Å": {"Cu86": "O75 1.85, O218 1.89, Cu94 2.74", "Cu87": "H249 1.54, O80 1.87, Cu95 2.53, Cu63 2.67, Cu71 2.69, Cu60 2.74", "Cu95": "H249 1.55, O78 1.87, Cu87 2.53, Cu63 2.61, Cu71 2.66, Cu58 2.71, Cu82 2.80", "O146": "H250 0.99, P145 1.56", "O147": "P145 1.51", "H249": "Cu87 1.54, Cu95 1.55", "H250": "O146 0.99"}, "bader_charges_e": {"Cu86": 0.65, "Cu87": 0.48, "Cu95": 0.46, "O146": -1.45, "O147": -1.53, "H249": -0.34, "H250": 0.61}, "gap_eV": {"r²SCAN+rVV10": 1.07, "HSE06-D3(BJ)": 2.25}, "dipole_e_Å": 0.31, "other_bonds_since_the_reactants": "Cu95–H249 formed"}, {"state": "the surface after the step", "is": "a minimum", "lengths_Å": {"H249–Cu87": 1.57}, "bonded_neighbours_Å": {"Cu86": "O75 1.84, O218 1.89, Cu70 2.76, Cu94 2.80", "Cu87": "H249 1.57, O80 1.92, Cu95 2.45, Cu63 2.74, Cu71 2.77", "Cu95": "H249 1.56, O78 1.91, Cu87 2.45, Cu63 2.79, Cu71 2.81", "H249": "Cu95 1.56, Cu87 1.57"}, "bader_charges_e": {"Cu86": 0.6, "Cu87": 0.48, "Cu95": 0.47, "H249": -0.3}, "gap_eV": {"r²SCAN+rVV10": 1.06, "HSE06-D3(BJ)": 2.23}, "band_edges_from_the_vacuum_eV": {"r²SCAN+rVV10": {"highest_filled": -3.72, "lowest_empty": -2.66}, "HSE06-D3(BJ)": {"highest_filled": -4.54, "lowest_empty": -2.31}}, "dipole_e_Å": 0.37, "other_bonds_since_the_reactants": "Cu95–H249 formed"}, {"state": "the leaving gas", "is": "a molecule of PC₄H₁₁O₃", "lengths_Å": {"H250–O146": 0.96}, "bonded_neighbours_Å": {"O146": "H250 0.96, P145 1.60", "O147": "P145 1.47", "H250": "O146 0.96"}, "bader_charges_e": {"O146": -1.4, "O147": -1.54, "H250": 0.61}, "homo_lumo_gap_eV": {"r²SCAN+rVV10": 6.68, "HSE06-D3(BJ)": 7.21}}], "vibrations_at_its_top": {"method": "r²SCAN+rVV10, harmonic, with imaginary wavenumbers written as negative", "moving_atoms": "C4H14Cu2O4P", "zero_point_energy_less_the_reactants_eV": 0.05, "wavenumbers_per_cm": [3106, 3085, 3082, 3075, 3052, 3029, 3014, 3012, 3007, 2988, 2140, 1955, 1651, 1549, 1497, 1487, 1484, 1470, 1445, 1395, 1382, 1342, 1335, 1325, 1304, 1277, 1241, 1223, 1178, 1113, 1110, 1094, 1089, 1070, 1066, 1050, 1041, 1025, 1001, 947, 905, 901, 879, 805, 784, 774, 740, 590, 569, 532, 476, 425, 402, 346, 341, 320, 283, 274, 259, 240, 234, 206, 190, 163, 149, 131, 119, 112, 105, 88, 79, 73, 70, 54, -763]}, "positions_Å": {"the saddle": "Cu58 -4.48 8.94 11.94; Cu63 -1.55 11.94 11.93; Cu71 -4.53 11.85 11.76; O75 -0.04 11.94 12.96; O78 -2.97 8.93 13.01; O80 -2.97 15.19 12.82; Cu86 -0.06 10.38 13.98; Cu87 -3.06 13.35 13.37; Cu94 -0.10 7.61 13.86; Cu95 -3.10 10.73 13.65; Cu96 -0.28 13.59 13.80; C141 -0.74 13.15 21.47; C142 -1.58 13.44 20.24; C143 -1.42 12.38 19.15; C144 -2.25 12.72 17.92; P145 -2.08 11.54 16.58; O146 -3.32 11.51 15.66; O147 -0.82 11.81 15.77; O148 -2.05 10.14 17.27; H149 -1.03 12.20 21.93; H150 0.32 13.09 21.23; H151 -0.86 13.93 22.23; H152 -1.30 14.42 19.82; H153 -2.63 13.52 20.51; H154 -0.36 12.31 18.88; H155 -1.72 11.40 19.54; H156 -3.32 12.75 18.17; H157 -1.99 13.70 17.53; H158 -2.59 9.46 16.67; O218 -0.04 8.95 15.25; H249 -4.29 12.90 14.23; H250 -3.67 12.42 14.85", "the surface after the step": "Cu63 -1.49 11.95 11.88; Cu70 -1.50 8.97 11.86; Cu71 -4.50 11.95 11.82; O75 -0.01 11.97 12.98; O78 -2.97 9.00 12.93; O80 -2.99 14.84 12.97; Cu86 -0.13 10.34 13.83; Cu87 -3.01 13.13 13.84; Cu94 -0.18 7.54 13.73; Cu95 -3.02 10.67 13.84; O218 -0.21 8.91 15.06; H249 -2.96 11.89 14.81"}, "notes_on_the_results": {"doubts": ["The path's start lies 0.89 eV above the reactants apart. No path up to it was converged, so a higher saddle may lie there."]}}], "rates": {"about": "Rates are by transition-state theory, from each named method's energies on r²SCAN+rVV10's structures, with a value for each temperature. The spread is the range of the methods' logarithms. rev-vdW-DF2 and optB88-vdW are close kin, so their agreement shows little. Gases are ideal, with their translation, rigid rotation, symmetry number and spin. Calculated vibrations are r²SCAN+rVV10's harmonic ones, of the whole molecule and of the surface's light atoms that it engages. A small imaginary one counts as real, and any under 50 cm⁻¹ is raised to that. Every site is taken to cover 0.2 nm², to match the calculated one, to ignore its neighbours and to trap each molecule that strikes it while it's empty. Desorption follows from that by detailed balance. “At once” marks a constant over kT/h, about 10¹³ s⁻¹, where this theory fails and no spread is given. A reaction's rate is how fast an unreacted site is converted for good, if that were its only reaction. A layer's group that leaves as a molecule counts as lost only once it's in the gas. The rate includes the wait for a molecule, so it can't exceed the collisions, and methods that all reach that limit may still differ on the barrier. Tunnelling, other conformers and a weakly bound molecule's free gliding are left out, so the spread isn't the whole error. These are single steps on an ideal face, and not rates of growth.", "celsius": [150, 250, 350, 450], "gas_pressure_Pa": 10, "log10_collisions_with_a_site_per_second": [5.3, 5.2, 5.2, 5.1], "reactions": [{"equation": "C₄H₁₀O₃P* + H₂ → BuPO₃H₂ + H*", "vibrations": "calculated", "log10_reverse_rate_constant_per_second": {"r²SCAN+rVV10": [3.2, 5.0, 6.2, 7.1], "rev-vdW-DF2": [2.5, 4.5, 5.8, 6.7], "optB88-vdW": [2.3, 4.2, 5.6, 6.5], "HSE06-D3(BJ)": [0.1, 2.5, 4.1, 5.3], "spread": [3.1, 2.5, 2.1, 1.8]}, "desorption_of_its_by_product": {"log10_prefactor_per_second_at_250_C": 21.1, "arrhenius_activation_energy_eV_at_250_C": {"r²SCAN+rVV10": 1.02, "optB88-vdW": 0.99, "HSE06-D3(BJ)": 0.93}, "log10_rate_constant_per_second": {"r²SCAN+rVV10": [9.0, 11.3, 12.9, "at once"], "rev-vdW-DF2": ["at once", "at once", "at once", "at once"], "optB88-vdW": [9.3, 11.6, 13.1, "at once"], "HSE06-D3(BJ)": [10.0, 12.1, "at once", "at once"]}}, "log10_chance_that_a_colliding_molecule_reacts_before_it_leaves": {"r²SCAN+rVV10": [-20.3, -16.8, -14.4, -12.7], "rev-vdW-DF2": [-20.0, -16.6, -14.2, -12.5], "optB88-vdW": [-20.9, -17.3, -14.8, -13.0], "HSE06-D3(BJ)": [-21.6, -17.8, -15.3, -13.4], "spread": [1.6, 1.2, 1.1, 0.9]}, "log10_rate_per_site_per_second": {"r²SCAN+rVV10": [-15.1, -11.6, -9.3, -7.6], "rev-vdW-DF2": [-14.8, -11.4, -9.1, -7.4], "optB88-vdW": [-15.6, -12.1, -9.7, -7.9], "HSE06-D3(BJ)": [-16.3, -12.6, -10.1, -8.3], "spread": [1.5, 1.2, 1.0, 0.9]}}]}, "notes_on_the_results": {"doubts": ["No bound state of the whole molecule was found."]}, "run_times": ["r²SCAN+rVV10 relaxation in our DFT code, with the learned potential PET-MAD choosing the steps, 6 runs (231 to 250 atoms): 98 to 265 s each on 16 vCPUs (AMD EPYC, Intel Xeon).", "r²SCAN+rVV10 single point in our DFT code, with a search for lower electronic states, 9 runs (231 to 250 atoms): 207 to 1,208 s each on 16 vCPUs (AMD EPYC, Intel Xeon).", "r²SCAN+rVV10 relaxation of a molecule in our DFT code, with the learned potential PET-MAD choosing the steps, 2 runs (2 to 19 atoms): 13 to 77 s each on 8 vCPUs (AMD EPYC, Intel Xeon).", "r²SCAN+rVV10 single point of a molecule in our DFT code, with a search for lower electronic states, 2 runs (2 to 19 atoms): 18 to 108 s each on 8 vCPUs (AMD EPYC, Intel Xeon).", "search for the step's paths with the learned potential PET-MAD and D3(BJ) (250 atoms): 5,745 s on 32 vCPUs (AMD EPYC).", "r²SCAN+rVV10 search for saddles and their ends in our DFT code, with the learned potential PET-MAD choosing the steps (250 atoms): 1,869 s on 16 vCPUs (Intel Xeon).", "anneals by molecular dynamics, and relaxations with a learned potential, and not DFT (231 atoms): 57 s on one shared H100.", "rev-vdW-DF2 single point of a molecule in our DFT code, with a search for lower electronic states, 2 runs (2 to 19 atoms): 10 to 32 s each on 8 vCPUs (AMD EPYC).", "optB88-vdW single point of a molecule in our DFT code, with a search for lower electronic states, 2 runs (2 to 19 atoms): 10 to 37 s each on 8 vCPUs (AMD EPYC).", "HSE06-D3(BJ) single point of a molecule in our DFT code, with a search for lower electronic states (2 atoms): 9 s on 8 vCPUs (AMD EPYC).", "HSE06-D3(BJ) single point of a molecule in our DFT code, with a search for lower electronic states (19 atoms): 30 s on 16 vCPUs (AMD EPYC).", "rev-vdW-DF2 single point in our DFT code, with a search for lower electronic states (248 atoms): 184 s on 16 vCPUs (AMD EPYC).", "optB88-vdW single point in our DFT code, with a search for lower electronic states (248 atoms): 176 s on 16 vCPUs (AMD EPYC).", "HSE06-D3(BJ) single point in our DFT code, with a search for lower electronic states (248 atoms): 1,365 s on 16 vCPUs (AMD EPYC).", "rev-vdW-DF2 single points on 4 structures in our DFT code, with a search for lower electronic states (250 atoms): 694 s on 16 vCPUs (AMD EPYC).", "optB88-vdW single points on 4 structures in our DFT code, with a search for lower electronic states (250 atoms): 569 s on 16 vCPUs (AMD EPYC).", "HSE06-D3(BJ) single points on 4 structures in our DFT code, with a search for lower electronic states (250 atoms): 3,746 s on 16 vCPUs (AMD EPYC).", "r²SCAN+rVV10 force constants by finite differences in our DFT code, 11 runs (231 to 250 atoms): 373 to 5,286 s each on 16 vCPUs (AMD EPYC, Intel Xeon).", "r²SCAN+rVV10 force constants by finite differences in our DFT code, 2 runs (2 to 19 atoms): 25 to 1,994 s each on 8 vCPUs (AMD EPYC, Intel Xeon)."]}